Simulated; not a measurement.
{"formula": "SrBi6V4O20", "space_group": "P-1", "property": "quasiparticle band gap", "method": {"name": "G₀W₀ from r²SCAN with the DFT code's correction for the incomplete basis, without phonons or spin–orbit coupling, but for the values that name the coupling", "program": "The DFT code, with the basis correction from", "known_error": "In our tests on 28 compounds of Ti, V or Cr, G₀W₀ from r²SCAN with the basis correction and the self-energy's diagonal alone missed 9 measured band gaps by 0.3 eV on average (by 6% in the median) and by 0.9 at worst, and was too wide in 7 and too narrow in 2. It lay from 0.27 eV below to 2.61 eV above the 19 measured optical gaps, which excitons can lower, and differed from them by 32% in the median. Spin–orbit coupling was included in 24 of those tests."}, "notes": ["For the gap with spin–orbit coupling, each band edge is moved as the coupling moves it in r²SCAN.", "Excitons absorb light below this gap: by some tens of meV in a covalent semiconductor, by up to several tenths of an eV in an oxide, and by 1 to 4 eV where molecular ions or separate groups, such as NO₂⁻ or VO₄³⁻, hold them.", "Coordinates of k are in the reciprocal axes of the conventional cell."], "caution": "The crystal's structure or ground state is in some doubt; see the notes after the results.", "values": {"band_gap_eV": 4.37, "gap_type": "indirect", "valence_top_at": "zone-boundary point k = (0, 0.5, 0)", "conduction_bottom_at": "zone-boundary point k = (0, 0, 0.5)", "least_direct_gap_eV": 4.44, "least_direct_gap_at": "near k = (0.24, 0.1, −0.33)", "numerical_error_eV": 0.25, "quasiparticle_weight_at_valence_top": 0.76, "quasiparticle_weight_at_conduction_bottom": 0.75, "gap_between_the_same_states_in_r²SCAN_eV": 3.17, "gap_between_the_same_states_with_bare_exchange_eV": 13.3, "band_gap_with_spin_orbit_eV": 4.19, "least_direct_gap_with_spin_orbit_eV": 4.26}, "structure": {"cell": {"a": 7.149, "b": 7.95, "c": 9.384, "alpha": 106.65, "beta": 93.75, "gamma": 112.68}, "sites": [["Sr", "1a", 0, 0, 0], ["Bi", "2i", 0.2008, 0.7104, 0.6705], ["Bi", "2i", 0.3438, 0.1264, 0.519], ["Bi", "2i", 0.4235, 0.7913, 0.0713], ["V", "2i", 0.0533, 0.275, 0.7596], ["V", "2i", 0.3446, 0.3945, 0.2607], ["O", "2i", 0.0529, 0.791, 0.4258], ["O", "2i", 0.1059, 0.2439, 0.2741], ["O", "2i", 0.1296, 0.8314, 0.1447], ["O", "2i", 0.1692, 0.5254, 0.837], ["O", "2i", 0.2318, 0.1804, 0.7575], ["O", "2i", 0.3345, 0.9097, 0.8959], ["O", "2i", 0.3541, 0.3048, 0.0751], ["O", "2i", 0.3745, 0.6313, 0.3143], ["O", "2i", 0.4453, 0.9636, 0.6281], ["O", "2i", 0.4691, 0.6257, 0.6305]], "relaxed_in": "r²SCAN", "starting_structure": "a calculated one from the Materials Project"}, "ground_state": {"method": "r²SCAN", "program": "dft", "energy_above_hull_meV_per_atom": 0, "band_gap_eV": 3.16, "band_gap_with_spin_orbit_eV": 2.98, "magnetic_order": "none"}, "notes_on_the_results": {"notes": ["On 12 k-points, with the screening and the empty bands cut off at 100 eV, G₀W₀'s gap is an unconverged 4.56 eV between the final edge states. Extrapolating the mesh, from 4 and 12 points, changes that by −0.02 eV. The DFT code's own correction for the incomplete basis, taken from two further runs on that finer mesh, one without it and one with it and with the program's own choice of bands and screening cutoff, changes it by −0.18 eV. An edge lies between the mesh's points, where the correction is interpolated. The numerical error is about ±0.25 eV, mostly from the basis. The basis's share of that error isn't measured for this crystal, but is taken as 40% of the correction, and at least 0.25 eV.", "The compact d levels of V converge very slowly with the basis in GW, so where they form a band edge, the gap rests on the DFT code's correction for that basis, and may be off by a few tenths of an eV. Its accuracy isn't established for V, where the error may be larger.", "As is usual, this G₀W₀ takes only the self-energy's diagonal, and linearises the quasiparticle equation. The weights Z are from the runs without the basis correction.", "The DFT code gives the quasiparticle levels and their correction for the basis, and our own scripts extrapolate them in k-points and interpolate them onto a denser mesh of k-points.", "The remaining notes are on the crystal's structure and ground state.", "The ground state's band edges weren't searched for again with spin–orbit coupling, so its gap with that may be too wide."]}, "run_times": {"this_property": ["G₀W₀@r²SCAN quasiparticle energies with their ground state (31 atoms, 4 k-points, 1,185 bands, 100 eV screening cutoff): 1.7 min on 4 vCPUs (Intel Xeon).", "G₀W₀@r²SCAN quasiparticle energies with their ground state (31 atoms, 12 k-points, 1,185 bands, 100 eV screening cutoff): 50 s on 60 vCPUs (Intel Xeon).", "r²SCAN single point with band energies, 2 runs (31 atoms, 24 k-points): 9 s (bands at 6 k-points) and 11 s (bands at 3 k-points) on 16 vCPUs (AMD EPYC).", "G₀W₀@r²SCAN quasiparticle energies without the basis correction, with their ground state (31 atoms, 12 k-points, 1,185 bands, 100 eV screening cutoff): 4.0 min on 4 vCPUs (Intel Xeon).", "G₀W₀@r²SCAN quasiparticle energies with the basis correction, with their ground state (31 atoms, 12 k-points, 765 bands, 101 eV screening cutoff): 4.3 min on 4 vCPUs (Intel Xeon).", "r²SCAN+SOC single point with band energies (31 atoms, 24 k-points, with a search for the band edges over many further k-points): 36 s on 16 vCPUs (AMD EPYC).", "Together these used 1.7 vCPU-hours."]}}